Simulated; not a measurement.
{"formula": "Li6HO(PO4)", "space_group": "F-43m", "property": "relaxed structure and formation energy", "method": {"name": "r²SCAN", "program": "dft", "known_error": "On oxides and halides in our tests, it missed measured formation enthalpies by 0.07 eV per atom and volumes by 1% on average. Its competing phases and elements may have used any of our builds. Put on one zero, their energies agreed within 0.13 meV per atom in nine of ten, but about one magnetic run in fifty ended in another state."}, "notes": ["A learned potential took the relaxation's first steps, and DFT finished it. No distortion of lower symmetry was looked for, except any that an order of spins or orbitals brings, so the crystal may be unstable against one.", "The hull is built from a list of measured and predicted phases of these elements, in the same method. Most of those were relaxed by a learned potential and then loosely by DFT, which in a few left the potential's cell as it was.", "A label such as O1 counts that element's sites, in the structure's order.", "The formation energy is relative to bcc Li, H₂ molecules, black P (measured enthalpies usually start from red P or else from white P, which lies higher) and O₂ molecules.", "Our list of phases has no other structure of this formula, so none was compared.", "The gap in r²SCAN is typically 20 to 30% too narrow, by our tests."], "structure": {"cell": {"a": 8.152}, "sites": [["Li", "24f", 0.2339, 0, 0], ["H", "4c", 0.25, 0.25, 0.25], ["P", "4d", 0.75, 0.75, 0.75], ["O", "4a", 0, 0, 0], ["O", "16e", 0.6408, 0.6408, 0.6408]], "relaxed_in": "r²SCAN", "before_relaxation": {"source": "a calculated one from the Open Quantum Materials Database", "space_group": "F-43m", "cell": {"a": 8.162}, "sites": [["Li", "24f", 0.2336, 0, 0], ["H", "4c", 0.25, 0.25, 0.25], ["P", "4d", 0.75, 0.75, 0.75], ["O", "4a", 0, 0, 0], ["O", "16e", 0.6403, 0.6403, 0.6403]]}}, "values": {"formation_energy_eV_per_atom": -2.048, "energy_above_hull_meV_per_atom": 74, "cohesive_energy_eV_per_atom": 4.31, "band_gap_eV": 5.16, "gap_is_direct": false, "least_direct_gap_eV": 5.33, "density_g_per_cm3": 1.88, "volume_Å3_per_atom": 10.42, "magnetic_order": "none", "dimensions_of_bonding": 3, "is_polar": false, "nearest_neighbours_Å": {"P–O": 1.54, "Li–O": 1.91, "Li–H": 2.89}, "neighbours": {"Li": "3 O (1 at 1.91 and 2 at 1.92 Å), 4 Li at 2.70 Å and 2 H at 2.89 Å", "H": "12 Li at 2.89 Å", "P": "4 O at 1.54 Å", "O1": "6 Li at 1.91 Å", "O2": "1 P at 1.54 Å and 3 Li at 1.92 Å"}, "shortest_distances_of_other_pairs_Å": {"Li–P": 2.89}, "lowest_mixture_of_other_formulas": [{"formula": "Li3PO4", "space_group": "Pmn2_1", "share_of_atoms": 0.615, "formation_energy_eV_per_atom": -2.588, "structure_is_from": "the Materials Project"}, {"formula": "Li2O", "space_group": "Fm-3m", "share_of_atoms": 0.231, "formation_energy_eV_per_atom": -1.982, "structure_is_from": "the Materials Project"}, {"formula": "LiH", "space_group": "Fm-3m", "share_of_atoms": 0.154, "formation_energy_eV_per_atom": -0.468, "structure_is_from": "the Materials Project"}], "energy_above_that_mixture_meV_per_atom": 74}, "notes_on_the_results": {"notes": ["Through its 2 H and 3 O, Li shares edges with 8 Li, and corners with 15 Li (Li–O/H–Li 90 to 180°) and 2 P. Through its 4 O, P shares corners with 12 Li.", "No moments survive from a start with parallel spins.", "The band gap is indirect, from X to a point near k = (0.29, 0.29, 0.29). The least direct gap lies at a point near k = (0.3, 0.3, 0.3). Here k is in the reciprocal axes of the conventional cell."]}, "run_times": {"relaxation_and_ground_state": ["The learned potential PET-MAD, first guess at the structure, which DFT may not use (13 atoms): 11 s on 4 vCPUs (AMD EPYC).", "r²SCAN single point (13 atoms, 4×4×4 k-mesh, spin-polarised): 9 s on 4 vCPUs (Intel Xeon).", "r²SCAN relaxation, 2 runs (13 atoms): 9 s (4×4×4 k-mesh, 4 steps) and 10 s (7×7×7 k-mesh, 2 steps) on 4 vCPUs (Intel Xeon).", "r²SCAN single point with band energies, 2 runs (13 atoms, 4×4×4 k-mesh): 6 s (bands at 17 k-points) and 18 s (bands at 34 k-points) on 4 vCPUs (Intel Xeon).", "Together these used 4.2 vCPU-minutes."]}}